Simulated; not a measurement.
{"material": "amorphous In₁₉Sb₁₉Ge₁₃Se₄₉", "nominal_atomic_percent": {"Ge": 13.0, "In": 19.0, "Sb": 19.0, "Se": 49.0}, "how_its_cells_were_made": "A learned potential (a NEP) cooled 6 melts of about 100 atoms (starting temperature 1200 K) at 0.7 to 2.1 K/ps, under 0.3 GPa, and another, PET-MAD, annealed them. VASP, in r²SCAN+rVV10 without spin, then relaxed each glass's atoms and volume at 0 K. The melts were cooled under a load, which was chosen to bring six trial glasses near their measured densities. So fast a quench leaves more disorder than a real glass has, and the composition may really crystallise or unmix.", "cell": "Number 3 of 6. One cell's values scatter about the glass's.", "atoms_in_the_cell": {"Ge": 13, "In": 19, "Sb": 19, "Se": 49}, "structure": {"method": "A learned potential's quench, last relaxed in r²SCAN+rVV10 by our DFT code.", "cubic_cell_side_angstrom": 14.187, "positions_angstrom": {"Ge": [[5.35, 11.39, 5.35], [0.93, 11.34, 3.86], [11.87, 11.19, 2.23], [8.88, 12.89, 0.99], [2.01, 9.68, 5.43], [8.05, 2.6, 3.25], [2.52, 13.37, 7.78], [1.27, 1.67, 8.41], [13.27, 6.08, 12.65], [5.18, 0.36, 0.73], [8.94, 0.2, 7.13], [12.4, 11.38, 12.64], [10.28, 9.85, 12.84]], "In": [[5.49, 9.05, 10.9], [8.89, 1.3, 12.31], [11.63, 9.42, 9.0], [4.88, 12.51, 11.34], [11.8, 2.79, 6.84], [7.33, 8.18, 4.26], [1.6, 8.18, 2.24], [13.63, 0.05, 5.15], [1.53, 1.5, 0.96], [6.97, 2.5, 8.89], [5.24, 5.6, 10.99], [8.57, 6.4, 10.3], [8.77, 11.93, 10.58], [4.78, 4.77, 4.04], [12.52, 12.99, 9.3], [9.59, 12.06, 5.29], [1.69, 0.57, 11.68], [12.41, 8.8, 1.15], [5.25, 7.68, 0.63]], "Sb": [[9.66, 6.23, 7.59], [12.12, 5.11, 8.34], [10.6, 5.63, 12.53], [0.85, 8.2, 7.37], [2.21, 9.67, 12.7], [8.98, 4.96, 4.89], [1.61, 4.51, 9.05], [13.21, 6.46, 5.96], [11.84, 1.19, 3.0], [13.92, 6.5, 10.04], [2.7, 4.6, 11.69], [5.34, 3.87, 14.18], [11.77, 2.0, 13.37], [11.12, 8.42, 6.39], [3.06, 6.25, 7.17], [13.87, 4.7, 0.95], [4.69, 11.16, 2.68], [10.96, 4.22, 0.91], [4.19, 1.1, 5.91]], "Se": [[12.76, 11.3, 4.49], [0.14, 2.82, 13.18], [7.38, 3.97, 10.99], [12.2, 13.31, 1.21], [11.44, 0.29, 7.21], [11.44, 3.89, 4.49], [4.64, 10.6, 13.18], [8.73, 2.73, 7.0], [3.21, 3.57, 1.36], [6.18, 5.55, 1.86], [9.49, 11.0, 2.52], [0.25, 2.38, 6.32], [13.6, 8.45, 13.02], [0.25, 12.6, 7.27], [11.15, 3.34, 11.2], [13.78, 1.14, 10.15], [3.51, 8.48, 3.97], [11.05, 13.23, 11.58], [6.04, 13.51, 6.25], [9.59, 8.96, 10.67], [1.88, 13.5, 13.92], [1.76, 13.55, 3.88], [5.63, 2.28, 3.97], [7.33, 10.17, 5.97], [0.22, 2.59, 2.86], [3.73, 2.24, 11.63], [10.05, 8.01, 0.19], [2.41, 4.92, 5.04], [6.6, 7.35, 12.64], [6.31, 11.17, 9.62], [9.2, 0.53, 3.75], [1.06, 10.63, 1.6], [6.27, 6.24, 5.62], [13.52, 7.07, 2.78], [10.2, 11.6, 8.33], [6.22, 7.16, 9.12], [6.22, 0.04, 12.65], [2.53, 12.64, 10.21], [2.73, 7.4, 14.18], [9.62, 7.14, 3.58], [8.25, 0.32, 9.64], [6.56, 9.43, 2.04], [4.57, 2.58, 7.99], [3.62, 10.74, 6.91], [6.54, 13.03, 2.19], [7.16, 2.14, 0.83], [8.27, 11.17, 13.18], [13.44, 10.68, 10.41], [2.92, 8.43, 10.57]]}}, "density": {"method": "The volume that VASP's r²SCAN+rVV10 gave after the learned potential's quench.", "known_error": "It was about 4% under the measured density in 32 chalcogenide glasses and films.", "g_per_cm3": 5.41}, "thermal_conductivity": {"method": "Calculated by the harmonic theory of Allen and Feldman, in r²SCAN+rVV10 without spin, by our plane-wave PAW DFT code. That relaxed the cell's atoms again at its volume, to 0.003 eV/Å, and found its force constants by perturbation theory, at 300 eV and Γ. They were interpolated to 4×4×4 wavevectors, with the long-ranged forces of the Born charges. A mode's diffusivity sums its couplings to the others by the heat flux, and we gave that sum's delta function a Gaussian's standard deviation of 0.37 meV, which is four spacings of the lower half of the modes. The modes have Bose–Einstein statistics, and the structure is frozen at every temperature. Anharmonicity, the long free paths of sound waves, any electrons' heat and a film's interfaces are left out.", "known_error": "It usually reads low, and it failed its check on changes. For about 35 chalcogenide glasses and films at room temperature, it gave a median of about 0.75 of the measured value, and 0.6 to 1.15 for eight in ten. Most bulk selenides read about 0.7, as did Ge₂Sb₂Te₅, the best-measured film, while one laboratory's films and two Te-rich glasses mostly read high. It followed the changes among bulk Ge–Ga–Se glasses, but among like tellurides it did worse than assuming none. Other temperatures are unchecked, and many such glasses soften or crystallise below 600 K.", "at_300_k_w_per_m_k": 0.192, "along_x_y_and_z_at_300_k_w_per_m_k": [0.173, 0.214, 0.188], "by_temperature_w_per_m_k": {"100 K": 0.172, "150 K": 0.183, "200 K": 0.188, "250 K": 0.19, "300 K": 0.192, "400 K": 0.193, "500 K": 0.193, "600 K": 0.194}}, "dielectric_response": {"method": "Perturbation theory in r²SCAN+rVV10 by our DFT code, on one shifted k-point, with the ions' part from the harmonic modes at Γ. One soft mode can dominate that part in a cell.", "known_error": "These weren't checked against measurements, and defect levels in a quenched cell's gap can inflate them. In 99 chalcogenide cells the electronic constant was a median 6% above that of a method in VASP, and the static one 9%. In this cell, the program warned that the k-points may be too few for this response.", "electronic_dielectric_constant": 13.8, "static_dielectric_constant": 33.6, "mean_born_charges_e": {"Ge": 2.03, "In": 3.12, "Sb": 1.61, "Se": -2.37}}, "notes_on_the_results": {"remarks": ["3 of the 6 melts showed Bragg peaks at first, and ended amorphous only when cooled again, faster."]}, "run_times": ["r²SCAN+rVV10 relaxation, perturbation theory with a field and Allen–Feldman sums in our DFT code (100 atoms): 1,038 s on 16 vCPUs (AMD EPYC)."]}